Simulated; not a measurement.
{"formula": "VNiSi", "space_group": "Pnma", "property": "surface energy and work function", "of": {"face": "(2 1 0)", "termination": "Si, with V at 0.19 Å beneath it as cut"}, "method": {"name": "r²SCAN on a slab", "program": "dft", "known_error": "In our r²SCAN tests on four faces of Fe and Ni, work functions were 0.25 to 1.0 eV too low, and Fe's mean surface energy matched measurement; other magnets' are untested."}, "notes": ["Those differ slightly, which adds to the error of any difference between the runs, and can by itself fail a check.", "The slab was started in the crystal's magnetic order, and no other was tried at the face.", "The surface stress is rough: in our test on one face of a metal, it went from 0.8 to 1.9 N/m with the mesh and the thickness.", "The moments are sizes, for each element's outermost atoms, however deep those lie. Each is within a sphere whose radius is about 0.4 of its atom's shortest bond, so a change in that bond at the face changes the value by that alone.", "The slab is bare and stoichiometric. A learned potential (PET-OMat) chose its cut and starting positions, from which r²SCAN relaxed it. A reconstruction may have been missed, and no other thickness was tried.", "The remaining notes are on the crystal's structure and ground state.", "r²SCAN can give a metal moments that are too large, or that the real one lacks, and can choose the wrong order."], "structure": {"cell": {"a": 5.912, "b": 3.616, "c": 6.841}, "sites": [["V", "4c", 0.0251, 0.25, 0.1755], ["Ni", "4c", 0.145, 0.25, 0.56], ["Si", "4c", 0.2666, 0.25, 0.8748]], "relaxed_in": "r²SCAN", "starting_structure": "a calculated one from the Materials Project", "slab": {"atoms": 60, "thickness_A": 11.4, "surface_cell": {"a": 6.84, "b": 9.34, "gamma": 90.0}}}, "values": {"surface_energy_J_per_m2": 2.23, "work_function_eV": 4.82, "tensile_surface_stress_averaged_over_directions_N_per_m": 2.0, "outer_atoms_move_out_from_slab_middle_A": {"Si": 0.05}, "moment_within_spheres_of_topmost_atoms_μB": {"V": 1.69}, "their_moment_within_spheres_in_the_crystal_μB": {"V": 1.33}}, "ground_state": {"method": "r²SCAN", "program": "dft", "energy_above_hull_meV_per_atom": 0, "magnetic_order": "antiferromagnetic"}, "notes_on_the_results": {"notes": ["The cut breaks 18.8 V–Ni (2.75 to 2.77 Å), 12.5 Ni–Si (2.27 to 2.28 Å), 12.5 V–Si (2.52 to 2.58 Å), 9.4 V–V (3.02 to 3.13 Å) and 3.1 Ni–Ni (2.62 Å) bonds per nm², for the two new faces together."]}, "run_times": {"this_property": ["The learned potential PET-OMat, first guess at the structure, which DFT may not use (12 atoms): 11 s on 4 vCPUs (AMD EPYC).", "The learned potential PET-OMat, screening and relaxations of candidate slabs, 3 runs (at most 96 atoms): from 39 s (1 face) to 3.3 min (13 faces) on 16 vCPUs, summing to 4.9 min.", "r²SCAN relaxation in a fixed cell, 2 runs (spin-polarised, cell with vacuum, 5 steps): 6 s (24 atoms, 70 k-points) and 10 s (60 atoms, 24 k-points) on one H100 GPU.", "r²SCAN single point, 3 runs (spin-polarised): from 61 s (12 atoms, 1,392 k-points) to 4.3 min (60 atoms, 48 k-points, cell with vacuum) on 16 vCPUs (AMD EPYC), summing to 6.7 min.", "r²SCAN single point (12 atoms, 1,500 k-points, spin-polarised): 14 min on 4 vCPUs (Intel Xeon 6975P-C).", "r²SCAN relaxation in a fixed cell (24 atoms, 60 k-points, spin-polarised, cell with vacuum, 5 steps): 93 s on 16 vCPUs (AMD EPYC).", "r²SCAN single point, 2 runs (spin-polarised): 42 s (12 atoms, 1,320 k-points) and 2.1 min (24 atoms, 120 k-points, cell with vacuum) on 16 vCPUs (AMD EPYC).", "Together these used 5.2 vCPU-hours and 16 s of an H100.", "These runs were for 3 cuts of its faces together."]}}